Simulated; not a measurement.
{"formula": "Mo0.75Mn0.25O2", "space_group": "P4_2/mnm", "property": "random alloy", "of": {"alloy": "Mo1-xMnxO2", "x": 0.25}, "method": {"name": "r²SCAN+U (U = 1.7 eV on Mn and 2.7 eV on Mo) on a special quasirandom cell of 60 atoms, at 0 K and without the entropy of mixing", "program": "The DFT code, and icet 4.0 for the arrangement", "known_error": "We have no test on such alloys, and in our tests on eight alloys of two metals, the mixing energy missed the measured or fitted one by 17 meV per atom on average, and by 48 in Cu–Au."}, "notes": ["r²SCAN+U can choose the wrong magnetic order for an end member, or give one to a crystal that really has none.", "The distances are means over each shared site's 6 nearest atoms.", "The formation energy is relative to Mn's fitted energy, Mo's fitted energy and O₂'s fitted energy."], "caution": "Some of these results are doubtful; see the notes after them.", "values": {"mixing_energy_meV_per_atom": -21.2, "interaction_parameter_eV_per_shared_site": -0.339, "formation_energy_eV_per_atom": -2.019, "net_spin_moment_μB_per_atom": 0.75, "mean_sizes_of_spin_moments_in_atomic_spheres_μB": {"Mn": 3.68, "Mo": 0.96}, "density_g_per_cm3": 5.79, "volume_Å3_per_atom": 11.25, "volume_above_vegards_law_percent": 2.8, "mean_nearest_neighbour_distances_Å": {"Mo–O": 2.01, "Mn–O": 2.06}}, "structure": {"cell": {"a": 4.614, "c": 3.171}, "sites": [[{"Mo": 0.75, "Mn": 0.25}, "2a", 0, 0, 0], ["O", "4f", 0.3009, 0.3009, 0]], "relaxed_in": "r²SCAN+U", "starting_structure": "one between the relaxed MoO2 and MnO2, both begun in the structure of MoO2, which is a calculated one from the Materials Project"}, "ground_state": {"method": "r²SCAN+U", "program": "dft", "energy_above_hull_meV_per_atom": 40}, "notes_on_the_results": {"notes": ["The cell has no gap in r²SCAN+U, so HSE06 wasn't run.", "Among measured and predicted phases the hull is of MoO2 (P4_2/mnm) and MnMoO4 (P2/c), and lies 61 meV per atom below the end members in this structure, from which the mixing energy is taken.", "The mixing energy takes the end members on the cell's own k-points, and would be −21.3 meV per atom with them on their usual meshes. In our tests on small cells of metals, the k-points left errors of up to 4 meV per atom in the mixing energy.", "The cell's spins were started in the ferromagnetic order that was found for MoO2, with its ions' orbitals filled as in the end members. Another cell, which was started in MnO2's order, gave a mixing energy of 0.0 meV per atom, at x = 0.25. No other start was tried, so a lower state may exist, and a real alloy's spins may be disordered. The mixing energy is taken from each end member's own lowest state, which for MnO2 is antiferromagnetic.", "The cell comes out as a metal with its U, which suits insulators: a U favours moments, and an order of charges or orbitals that would open a gap can be missed.", "The structure is the supercell's average, in MoO2's symmetry, and the atoms lie up to 0.17 Å from its sites. A learned potential took the relaxation's first steps, and DFT finished it.", "The MnMoO₄ on the hull lies 17 meV per atom below a measured form, which is in space group C2/m (COD 1527061)."]}, "run_times": {"this_property": ["r²SCAN+U single point, 32 runs: from 3 s (6 atoms, 72 k-points, spin-polarised, light settings) to 52 s (24 atoms, 324 k-points, spin-polarised) on 4 vCPUs, summing to 6.0 min.", "r²SCAN+U single point, 4 runs (spin-polarised): from 5 s (6 atoms, 1,296 k-points) to 19 s (24 atoms, 324 k-points) on 16 vCPUs (AMD EPYC), summing to 38 s.", "r²SCAN+U search for the lowest filling of the orbitals, 4 runs (6 atoms, 54 k-points, spin-polarised, light settings): 5 s to 1.7 min each on 4 vCPUs (Intel Xeon), summing to 2.2 min.", "r²SCAN+U relaxation, 3 runs (6 atoms, spin-polarised): from 12 s (512 k-points, 3 steps) to 19 s (192 k-points, 5 steps) on 4 vCPUs, summing to 50 s.", "r²SCAN+U relaxation, 4 runs (spin-polarised): from 8 s (12 atoms, 175 k-points, 7 steps) to 18 s (24 atoms, 128 k-points, 7 steps) on 16 vCPUs (AMD EPYC), summing to 48 s.", "r²SCAN+U single point with band energies, 2 runs (6 atoms, 1,296 k-points, spin-polarised): 13 s (bands at 15 k-points) and 33 s (bands at 282 k-points) on 4 vCPUs.", "The learned potential PET-OMat, first guess at the structure, which DFT may not use (6 atoms): 8 s on 4 vCPUs (Intel Xeon).", "r²SCAN+U single point, 25 runs: from 6 s (6 atoms, 448 k-points, light settings) to 27 s (12 atoms, 8×8×8 k-mesh, spin-polarised) on 4 vCPUs, summing to 5.4 min.", "r²SCAN+U single point, 7 runs (spin-polarised): from 7 s (12 atoms, 256 k-points, light settings) to 6.5 min (60 atoms, 168 k-points) on 16 vCPUs (AMD EPYC), summing to 13 min.", "r²SCAN+U relaxation, 3 runs (spin-polarised): from 11 s (6 atoms, 320 k-points, 5 steps) to 21 s (12 atoms, 5×5×5 k-mesh, 6 steps) on 4 vCPUs, summing to 53 s.", "r²SCAN+U relaxation, 3 runs (spin-polarised): from 16 s (24 atoms, 105 k-points, 5 steps) to 7.4 min (60 atoms, 60 k-points, 7 steps) on 16 vCPUs (AMD EPYC), summing to 13 min.", "r²SCAN+U single point with band energies (6 atoms, 1,024 k-points, bands at 347 k-points, spin-polarised): 8 s on 16 vCPUs (AMD EPYC).", "r²SCAN+U single point with band energies (6 atoms, 1,024 k-points, bands at 17 k-points, spin-polarised): 18 s on 4 vCPUs (Intel Xeon).", "The learned potential PET-OMat, relaxations of the shaken end members, with the choice of their supercell (60 atoms): 32 s on 4 vCPUs (Intel Xeon).", "icet and the learned potential PET-OMat, search for a special quasirandom structure, and its relaxation to start DFT from (60 atoms): 35 s on 4 vCPUs (Intel Xeon).", "r²SCAN+U relaxation, unconverged, 2 runs (60 atoms, 60 k-points, spin-polarised): 12 min (6 steps) and 14 min (7 steps) on 16 vCPUs (AMD EPYC).", "Together these used 15 vCPU-hours.", "Its runs, timed or not, include those on its pure end members."]}}